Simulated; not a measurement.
{"formula": "CsInSe2", "space_group": "C2/c", "property": "relaxed structure and formation energy", "method": {"name": "r²SCAN+rVV10", "program": "dft"}, "notes": ["A learned potential took the relaxation's first steps, and DFT finished it. No distortion of lower symmetry was looked for, except any that an order of spins or orbitals brings, so the crystal may be unstable against one.", "The hull is built from a list of measured and predicted phases of these elements, in the same method. Most of those were relaxed by a learned potential and then loosely by DFT, which in a few left the potential's cell as it was.", "A label such as Cs1 counts that element's sites, in the structure's order.", "The formation energy is relative to bcc Cs, fcc In and trigonal Se.", "The gap in r²SCAN+rVV10 is typically 20 to 30% too narrow, by our tests."], "values": {"formation_energy_eV_per_atom": -1.158, "energy_above_hull_meV_per_atom": 0, "cohesive_energy_eV_per_atom": 3.36, "band_gap_eV": 2.21, "gap_is_direct": true, "least_direct_gap_eV": 2.21, "density_g_per_cm3": 4.78, "volume_Å3_per_atom": 35.22, "magnetic_order": "none", "dimensions_of_bonding": 3, "is_polar": false, "nearest_neighbours_Å": {"In–Se": 2.58, "Cs–Se": 3.59}, "neighbours": {"Cs1": "8 Se (6 at 3.59 to 3.67 and 2 at 4.13 to 4.14 Å) and 2 Cs at 4.09 and 4.10 Å", "Cs2": "8 Se at 3.64 to 4.15 Å and 2 Cs at 4.09 and 4.10 Å", "In1 and In2": "4 Se at 2.58 to 2.60 Å [InSe₄ tetrahedron, angles 104 to 113°]", "Se1, Se2 and Se5": "2 In at 2.58 Å (103° apart) and 4 Cs at 3.67 to 3.74 Å", "Se3 and Se4": "2 In at 2.59 to 2.60 Å (104 to 105° apart) and 4 Cs (2 at 3.59 to 3.65 and 2 at 4.13 to 4.15 Å)"}, "lowest_mixture_of_other_formulas": [{"formula": "Cs4In2Se5", "space_group": "P-1", "share_of_atoms": 0.55, "formation_energy_eV_per_atom": -1.234, "structure_is_by_analogy": true}, {"formula": "CsIn3Se5", "space_group": "P2/m", "share_of_atoms": 0.45, "formation_energy_eV_per_atom": -0.903, "structure_is_by_analogy": true}], "energy_above_that_mixture_meV_per_atom": -73}, "measured": ["Measured on CsInSe2 (phase not stated): band gap 2.81 eV."], "structure": {"cell": {"a": 11.581, "b": 11.581, "c": 17.05, "beta": 99.72}, "sites": [["Cs", "8f", 0.036, 0.1869, 0.3949], ["Cs", "8f", 0.215, 0.4372, 0.1091], ["In", "8f", 0.1033, 0.1885, 0.6653], ["In", "8f", 0.1454, 0.4373, 0.8344], ["Se", "4e", 0, 0.424, 0.25], ["Se", "4e", 0, 0.95, 0.25], ["Se", "8f", 0.0448, 0.3132, 0.9301], ["Se", "8f", 0.2056, 0.0627, 0.5707], ["Se", "8f", 0.237, 0.1872, 0.2501]], "relaxed_in": "r²SCAN+rVV10", "before_relaxation": {"source": "a calculated one from the Materials Project", "space_group": "C2/c", "cell": {"a": 11.722, "b": 11.721, "c": 17.198, "beta": 99.85}, "sites": [["Cs", "8f", 0.0363, 0.1873, 0.3951], ["Cs", "8f", 0.2147, 0.4374, 0.1087], ["In", "8f", 0.103, 0.1884, 0.6661], ["In", "8f", 0.1452, 0.4367, 0.8335], ["Se", "4e", 0, 0.4258, 0.25], ["Se", "4e", 0, 0.9484, 0.25], ["Se", "8f", 0.045, 0.3125, 0.928], ["Se", "8f", 0.2054, 0.062, 0.5732], ["Se", "8f", 0.2386, 0.1879, 0.2501]]}}, "notes_on_the_results": {"notes": ["Through its 4 Se, each In shares corners with 4 In (In–Se–In 103 to 105°). That count leaves out Cs.", "Learned potentials relaxed some other structures of this formula and put them higher, and DFT didn't calculate them. The nearest are in space groups I-42d and Pna2_1, and are estimated to lie about 75 and 105 meV per atom higher.", "The relaxed crystal is itself among the listed phases, one from the Materials Project, and the Materials Project or the COD lists a sample in its space group.", "No moments survive from a start with parallel spins.", "The band gap is direct, at Γ."], "on_the_method": {"known_error": "On compounds with a large volume per atom in our tests, it missed measured formation enthalpies by 0.06 eV per atom and volumes by 1.7% on average. Its competing phases and elements may have used any of our builds. Put on one zero, their energies agreed within 0.13 meV per atom in nine of ten, but about one magnetic run in fifty ended in another state."}}, "run_times": {"relaxation_and_ground_state": ["The learned potential PET-MAD, first guess at the structure, which DFT may not use (32 atoms): 12 s on 4 vCPUs (Intel Xeon).", "r²SCAN+rVV10 single point (32 atoms, 9 k-points, spin-polarised): 11 s on 16 vCPUs (AMD EPYC).", "r²SCAN+rVV10 relaxation, 2 runs (32 atoms): 23 s (48 k-points, 2 steps) and 31 s (9 k-points, 6 steps) on 16 vCPUs.", "r²SCAN+rVV10 single point with band energies, 2 runs (32 atoms, 9 k-points): 16 s (bands at 17 k-points) and 27 s (bands at 32 k-points) on 16 vCPUs.", "Together these used 30 vCPU-minutes."]}}